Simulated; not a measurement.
{"formula": "Ti3Ni3Pt2", "space_group": "Pmmm", "property": "magnetic moments under pressure", "method": {"name": "r²SCAN, from cells of slightly less and more volume with the shape and atoms relaxed, at 0 K", "program": "dft", "known_error": "In our tests of r²SCAN on three strongly magnetic metals, the net moment's fall with pressure was within 12% of the measured one in two of them, but three times too small in YFe₂, and in 29 crystals whose d ln m/d ln V was 1 or more, another meta-GGA found no magnetic order in half, and typically differed by a factor of two in the rest."}, "notes": ["The values leave out spin–orbit coupling.", "The remaining notes are on the crystal's structure and ground state.", "r²SCAN can give a metal moments that are too large, or that the real one lacks, and can choose the wrong order."], "caution": "The crystal's structure or ground state is in some doubt; see the notes after the results.", "values": {"log_moment_slope_with_log_volume": 1.88, "hydrostatic_bulk_modulus_GPa": 202}, "structure": {"cell": {"a": 3.73, "b": 3.781, "c": 7.681}, "sites": [["Ti", "1a", 0, 0, 0], ["Ti", "2r", 0, 0.5, 0.2671], ["Ni", "1c", 0, 0, 0.5], ["Ni", "1f", 0.5, 0.5, 0], ["Ni", "1h", 0.5, 0.5, 0.5], ["Pt", "2s", 0.5, 0, 0.2583]], "relaxed_in": "r²SCAN", "starting_structure": "a calculated one from the Alexandria database"}, "ground_state": {"method": "r²SCAN", "program": "dft", "energy_above_hull_meV_per_atom": 83, "magnetic_order": "ferromagnetic", "kind_of_order_is_decided_in_this_method": false}, "notes_on_the_results": {"notes": ["With 2% less and more volume (steps of 0.02 in ln V), and the shape and atoms relaxed, in the same magnetic order, the pressure changes by +4.22 and −3.85 GPa, which is a bulk modulus of 202 GPa. Each 1% of volume changes a by 0.24%, b by 0.36% and c by 0.40%.", "The integral of the spin density's size, which is 0.24 μB per atom, changes by −3.62% when squeezed and by +3.89% when stretched, so d ln m/d ln V is 1.88. The net moment changes by −0.057 and +0.061 μB per formula unit.", "The remaining notes are on the crystal's structure and ground state.", "The magnetic order is undecided, since the lowest states are too close to rank with confidence."]}, "run_times": {"this_property": ["r²SCAN relaxation in a fixed cell, 6 runs (8 atoms, 800 k-points, spin-polarised): from 24 s (2 steps) to 64 s (1 step) on 16 vCPUs (Intel Xeon), summing to 4.2 min."]}}